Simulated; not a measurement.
{"formula": "CoNiCu", "space_group": "P3m1", "property": "magnetic ground state among collinear orders", "method": {"name": "r²SCAN", "program": "dft", "known_error": "On metals of V to Ni other than oxides and halides in our tests, it told rightly whether a magnet has a net moment or is an antiferromagnet in 82 of 96, made strong magnets' net moments 14% too large on average, and gave moments to 13 of 22 that have no magnetic order. Its competing phases and elements may have used any of our builds. Put on one zero, their energies agreed within 0.13 meV per atom in nine of ten, but about one magnetic run in fifty ended in another state."}, "notes": ["The moments are spins alone, and a site's is that within a sphere whose radius is about 0.4 of its atom's shortest bond.", "r²SCAN puts the magnetic metals Cr, Fe and Co too low in energy beside many of their compounds, so one that has been made can seem unstable, most of all where that element is among its competing phases.", "Plain r²SCAN's moments in the antiferromagnetic metals that we tested were about right where the measured ones are large, but 1 to 2 μB too high where those are about 2 μB or less. Plain r²SCAN also gives moments, small or large, to many metals that have no magnetic order."], "caution": "Some of these results are doubtful; see the notes after them.", "values": {"magnetic_order": "antiferromagnetic", "kind_of_order_is_decided_in_this_method": true, "net_moment_μB_per_formula_unit": 0.0, "site_moments_μB": {"Co": [1.99, -1.99], "Ni": [0.69, -0.69]}, "list_of_orders": [{"order": "the ground state's order (spins opposed in none of the Co–Ni pairs at 2.46 Å, none of the Co–Co pairs at 2.48 Å and all of the Co–Ni pairs at 4.42 Å)", "energy_meV_per_magnetic_atom": -4.3}, {"order": "parallel spins", "energy_meV_per_magnetic_atom": 0}, {"order": "spins opposed in 1/6 of the Co–Ni pairs at 2.46 Å, 1/3 of the Co–Co pairs at 2.48 Å and 5/6 of the Co–Ni pairs at 4.42 Å (0.3 to 0.6 μB on Ni)", "energy_meV_per_magnetic_atom": 95}]}, "structure": {"cell": {"a": 2.476, "c": 6.195}, "sites": [["Co", "1a", 0, 0, 0], ["Ni", "1b", "1/3", "2/3", 0.3231], ["Cu", "1c", "2/3", "1/3", 0.659]], "relaxed_in": "r²SCAN", "starting_structure": "a calculated one from the Alexandria database"}, "ground_state": {"method": "r²SCAN", "program": "dft", "energy_above_hull_meV_per_atom": 83}, "notes_on_the_results": {"notes": ["By their coarse meshes of k-points, the list's energies can be several meV off.", "Spins are parallel out to 4.29 Å, and opposed in all of the Co–Ni pairs at 4.43 Å and in none of the Co–Co pairs at 4.95 Å. The spins form (001) layers 2.0 to 4.2 Å apart, two up and two down.", "This is the lowest state found from 11 collinear starts. The list's distances and energies, per Co or Ni atom, are from rougher runs with fewer k-points, on the structure relaxed from parallel spins. With the two compared states relaxed and with the full k-points, this state lies 6.1 meV per Co or Ni atom below parallel spins. The list leaves out further states, from +154 up."]}}